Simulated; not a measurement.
{"formula": "Hf3Cu4Ge4", "space_group": "Immm", "property": "optical response and colour of a metal", "method": {"name": "r²SCAN", "program": "dft", "known_error": "In our tests on 21 metals, its reflectance near 633 nm missed the measured one by 4 percentage points in the median, but by 19 to 28 in copper, TiN and AuAl₂, and in an earlier test by 38 in VN."}, "notes": ["The spectrum is that of independent particles, without local fields or spin–orbit coupling. The free electrons' damping isn't calculated, but taken as 0.1 eV. The transitions between bands are smeared by 0.1 eV, and their lifetimes, which would smooth peaks and dips, are left out.", "A reflectance is a flat surface's at normal incidence, and the colour is that of its mirror reflection in daylight. They and ε are means over polarisations. The film is free-standing and has that mean ε, and the sunlight is AM1.5G. The sphere is far smaller than the wavelength, and a value for a range is a mean over photon energy. The dip is the lowest clear local minimum from 390 to 750 nm, and its place is only rough.", "r²SCAN puts the filled d bands of Cu too high, so any transitions from them begin too low, in a true metal by some tenths of an eV.", "The lowest plasmon is taken as the first energy at which ε₁ rises through zero with an ε₂ under 2, or under 5 if that zero is sharp. The strongest peak of energy loss can lie far higher. Over 8 eV ε₁ often grazes zero, so the plasmon can be many eV wide, and another zero could have counted. Its energy hasn't been tested against measurement."], "structure": {"cell": {"a": 3.961, "b": 6.497, "c": 13.164}, "sites": [["Hf", "2a", 0, 0, 0], ["Hf", "4j", 0.5, 0, 0.3766], ["Cu", "8l", 0, 0.3061, 0.3279], ["Ge", "4h", 0, 0.2012, 0.5], ["Ge", "4i", 0, 0, 0.2158]], "relaxed_in": "r²SCAN", "starting_structure": "a calculated one from the Alexandria database"}, "values": {"unscreened_plasma_energy_of_free_electrons_eV": 3.66, "least_unscreened_plasma_energy_over_polarisations_eV": 3.26, "polarisation_of_plasmon_and_onset": "along b", "lowest_plasmon_eV": 17.47, "interband_onset_eV": null, "reflectance_percent": {"450 nm": 50, "550 nm": 49, "633 nm": 46, "650 nm": 46}, "permittivity_at_633_nm": {"ε1": 10, "ε2": 17}, "dip_in_reflectance": {"wavelength_nm": 690, "reflectance_percent": 46}, "interband_ε2": {"0.5 eV": 48, "0.75 eV": 28, "1 eV": 26, "1.25 eV": 20, "1.5 eV": 17, "2 eV": 18, "3 eV": 21, "5 eV": 11}, "colour_CIELAB": {"L*": 75, "a*": -1, "b*": -2, "C*": 3}, "sunlight_absorbed_by_an_opaque_piece_percent": 48, "daylight_through_a_10_nm_film_percent": 22, "width_of_hyperbolic_range_eV": 0.0, "absorption_of_a_small_sphere_in_water_um2_per_um3": {"400 to 700 nm": 10, "700 to 1350 nm": 5.8}, "mean_interband_ε2_from_800_to_2500_nm": 26}, "ground_state": {"method": "r²SCAN", "program": "dft", "energy_above_hull_meV_per_atom": 46, "magnetic_order": "none"}, "notes_on_the_results": {"notes": ["The free electrons' plasma energy is 3.66 eV (3.5 along a, 4.2 along b and 3.3 along c). The plasmon is given for light polarised along b, where the crystal conducts best. That polarisation's ε₁ first rises through zero at 1.22 eV, but with an ε₂ of 22 that is too damped to count as a plasmon. The lowest zero that is sharp, or has little loss, is the plasmon at 17.47 eV.", "Up to 8 eV, the mean ε₂ of the transitions between bands has a local peak of 22 at 2.9 eV. For light polarised along b, the ε₂ of the transitions between bands is already over 1 at 0.3 eV, the lowest energy that is looked at, so no onset is given. A clear window, in which it stays under 1 just above the plasmon, is looked for only where the plasmon lies under 5 eV.", "At 633 nm, depending on the polarisation, it reflects 46% along a, 48% along b and 45% along c, a contrast of 2 points by the unrounded values.", "The absorption of a small sphere of it in water has no strong, clear peak between 0.5 and 5 eV, but rises to 47 μm² per μm³ by 5 eV. The sphere's plasmon needs ε₁ near −3.5 and a small ε₂.", "From 4.03 eV to 5.31 eV, ε₁ is negative for one polarisation and positive for another, and that is the widest of several such stretches. But to count as hyperbolic it has to be larger in size than ε₂ in both, and no such range is 0.05 eV wide. Within that stretch it comes nearest at 4.56 eV, where ε is −1.2 + 14i along a, 1.7 + 9.9i along b and −2.3 + 13i along c."]}, "run_times": {"this_property": ["r²SCAN single point with independent-particle optics (11 atoms, 432 k-points, 173 bands, k·p interpolation between the k-points): 1.8 min on 4 vCPUs (AMD EPYC)."]}}